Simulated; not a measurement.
{"formula": "SrPtSi2", "space_group": "Cmcm", "property": "orbital make-up of the electronic states", "method": {"name": "r²SCAN, with Löwdin's projections of the states", "program": "our DFT code", "known_error": "In our tests on 61 crystals, our DFT code and VASP agreed within 0.05 eV on a centre and 1 point on a share nine times in ten, but another choice of orbitals often changes a share by 10 to 60% of itself, and typically moves a centre by 0.1 eV, or by 0.3 for an early metal's d and 0.7 for a metal's p."}, "notes": ["Our DFT code projects the states on free atoms' orbitals, made orthogonal by Löwdin's method, and our own script averages over energy, so counts and shares are approximate.", "A shell's centre is the mean energy of the middle 80% of its filled states, over all its element's atoms, and its marks are the means around their 10% and 90% points. Its count includes its share of the bonds, so a formally empty shell has one too.", "Energies are from the Fermi level, and states are counted down to −12 eV, or −17 for Si 3p. A shell may have gaps between its marks, so its centre is a mean and needn't be a level. Weight in a distant band can pull a mark far out, and the centre too.", "Densities of states are of both spins, and are converged to about 5%, except beside narrow peaks and in dips. Those at the Fermi level are averaged over about 0.1 eV, so beside a steep edge they take in its tail.", "The rest of the states lies in shells that aren't named, such as most elements' outer s, or in no orbital, as between the atoms. Most metals' empty p shells aren't projected on, so their neighbours' counts and shares take in part of that weight.", "The empty d shell of Sr is projected on for the shares, and not for the counts.", "The d shell of Sr is wide enough to take in part of the neighbours' states, so its weight at the Fermi level can be too high.", "These states are calculated without spin–orbit coupling, which would split Pt 5d."], "structure": {"cell": {"a": 4.448, "b": 17.27, "c": 4.167}, "sites": [["Sr", "4c", 0, 0.1055, 0.25], ["Pt", "4c", 0, 0.3196, 0.25], ["Si", "4c", 0, 0.4608, 0.25], ["Si", "4c", 0, 0.752, 0.25]], "relaxed_in": "r²SCAN", "starting_structure": "a calculated one from the Alexandria database"}, "values": {"filled_shells": {"Pt 5d": {"electrons_per_atom": 9.0, "centre_eV": -4.38, "lower_mark_eV": -6.3, "upper_mark_eV": -2.3}, "Si 3p": {"electrons_per_atom": 3.1, "centre_eV": -3.36, "lower_mark_eV": -7.2, "upper_mark_eV": -0.6}}, "states_at_the_fermi_level_per_eV_per_atom": 0.4, "mean_states_per_eV_per_atom_in_ranges_from_the_fermi_level": {"−1.5 to 0 eV": 0.43, "−0.3 to 0 eV": 0.4, "0 to 0.3 eV": 0.39, "0 to 1.5 eV": 0.32}, "shares_at_the_fermi_level_percent": {"Si 3p": 45, "Sr 4d": 24, "Pt 5d": 16, "the rest": 16}, "states_at_the_fermi_level_per_eV_per_atom_of_its_element": {"Sr 4d": 0.38, "Pt 5d": 0.25, "Si 3p": 0.35}}, "ground_state": {"method": "r²SCAN", "program": "our DFT code", "energy_above_hull_meV_per_atom": 13, "magnetic_order": "none"}, "notes_on_the_results": {"notes": ["Within 1.5 eV of the Fermi level the density of states, per eV and atom and averaged over about 0.1 eV, is highest (0.49) at −1.45 eV. Within 1.5 eV of the Fermi level it is lowest (0.25) at +0.95 eV."]}, "run_times": {"this_property": ["Our DFT code, r²SCAN single point with density of states, 2 runs (8 atoms, 576 k-points, 3,600-point k-mesh for the density of states): 29 s each on 16 vCPUs (AMD EPYC).", "Of these, the runs added for the analysis of the shells (methods run: r²SCAN) used 7.7 vCPU-minutes.", "Of these, the runs added for the analysis of the Fermi level (methods run: r²SCAN) used 7.7 vCPU-minutes.", "A calculation may also rest on runs that weren't added for it."]}}